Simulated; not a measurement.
{"formula": "InGe6Se8", "space_group": "R-3", "property": "one free layer's structure and bands, and the energy to peel it off the crystal", "method": {"name": "r²SCAN+rVV10", "program": "dft", "known_error": "In our tests its exfoliation energies lay within the wide scatter of measurements for three crystals and 35% under the one measurement for a fourth, and of gapless layers only graphene has been compared, whose work function it put 0.3 eV too low."}, "notes": ["The layer's values leave out spin–orbit coupling.", "The layer was relaxed with about 14 Å of vacuum between its images, keeping its symmetry, and wasn't tested for distortions or unstable vibrations. Its cell is converged to about 0.3% by its stress, with any steps made between relaxations in fixed cells.", "The space group and the ground state are the bulk crystal's, as are the sizes of the errors in the later notes, though their warnings about the method hold for the layer too."], "caution": "Some of these results are doubtful; see the notes after them.", "structure": {"free_layer": {"layer_group_in_its_standard_setting": "p-3", "cell": {"a": 9.146, "b": 9.146, "gamma": 120.0}, "columns": ["element", "x", "y", "height_Å"], "atoms": [["In", 0.0, 0.0, 0.0], ["Ge", 0.0922, 0.4276, -0.359], ["Ge", 0.3354, 0.9078, -0.359], ["Ge", 0.5724, 0.6646, -0.359], ["Ge", 0.4276, 0.3354, 0.359], ["Ge", 0.6646, 0.0922, 0.359], ["Ge", 0.9078, 0.5724, 0.359], ["Se", 0.0454, 0.7732, -1.505], ["Se", 0.2268, 0.2722, -1.505], ["Se", 0.7278, 0.9546, -1.505], ["Se", 0.6667, 0.3333, -0.909], ["Se", 0.3333, 0.6667, 0.909], ["Se", 0.2722, 0.0454, 1.505], ["Se", 0.7732, 0.7278, 1.505], ["Se", 0.9546, 0.2268, 1.505]], "relaxed_in": "r²SCAN+rVV10"}, "bulk_crystal": {"cell": {"a": 9.245, "c": 15.333}, "sites": [["In", "3a", 0, 0, 0], ["Ge", "18f", 0.0029, 0.2405, 0.3615], ["Se", "6c", 0, 0, 0.2798], ["Se", "18f", 0.0416, 0.7698, 0.0956]], "relaxed_in": "r²SCAN+rVV10", "starting_structure": "a calculated one from the Alexandria database"}}, "values": {"exfoliation_energy_meV_per_Å2": 21.3, "exfoliation_energy_meV_per_atom": 105, "layer_band_gap_eV": 0.0, "layer_states_at_fermi_level_per_eV_per_atom": 0.78, "layer_work_function_eV": 5.6, "layer_magnetic_order": "none", "layer_thickness_between_outermost_nuclei_Å": 3.01, "layer_strain_when_freed_percent": -1.1, "layer_spacing_in_the_crystal_Å": 5.11, "shortest_contact_between_layers_Å": 3.45}, "ground_state": {"method": "r²SCAN+rVV10", "program": "dft", "energy_above_hull_meV_per_atom": 117, "magnetic_order": "none"}, "notes_on_the_results": {"notes": ["The shortest contact between the crystal's layers is Ge–Se, which may be partly a chemical bond, unlike those in the van der Waals crystals of our tests.", "The remaining notes are on the crystal's structure and ground state.", "The ground state's Fermi level lies about 0.3 eV below a gap of about 0.9 eV, with 1 hole between them for every 15 atoms."]}, "run_times": {"this_property": ["r²SCAN+rVV10 single point, 12 runs (15 atoms): from 11 s (36 k-points, cell with vacuum) to 64 s (468 k-points) on 16 vCPUs (AMD EPYC), summing to 8.3 min.", "r²SCAN+rVV10 relaxation in a fixed cell, 3 runs (15 atoms, 36 k-points, cell with vacuum): from 22 s to 22 s (both of those: 6 steps) on 16 vCPUs (AMD EPYC), summing to 66 s.", "r²SCAN+rVV10 single point with band energies (15 atoms, 36 k-points, bands at 50 k-points, cell with vacuum): 34 s on 16 vCPUs (AMD EPYC).", "Together these used 2.6 vCPU-hours."]}}